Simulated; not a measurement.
{"formula": "CaScZn2", "space_group": "P4/mmm", "property": "plasma frequency and Fermi velocity", "method": {"name": "r²SCAN", "program": "The DFT code and BoltzTraP2 26.3.1", "known_error": "In our tests on 28 metals, its plasma frequencies missed the measured ones by 13% in the median and were mostly too high, most of all in the magnets Fe and FeSn, at 1.7 and 2.6 times the measured."}, "notes": ["BoltzTraP2 interpolated the bands from 3990 irreducible k-points. The sums over the Fermi surface are at 300 K, without spin–orbit coupling. The plasma frequency is Drude's, unscreened. All electrons are taken to have one mean free path λ, which isn't calculated. Correlations that make electrons heavier are left out."], "values": {"plasma_frequency_eV": 4.35, "rms_fermi_velocity_1e5_m_per_s": 5.45, "resistivity_times_mean_free_path_1e-16_ohm_m2": 15.1, "lowest_plasma_frequency_eV": 3.68, "highest_plasma_frequency_eV": 5.46, "resistivity_times_mean_free_path_along_best_axis_1e-16_ohm_m2": 10.3, "resistivity_times_mean_free_path_along_worst_axis_1e-16_ohm_m2": 19.6}, "structure": {"cell": {"a": 4.942, "c": 3.421}, "sites": [["Ca", "1a", 0, 0, 0], ["Sc", "1c", 0.5, 0.5, 0], ["Zn", "2e", 0, 0.5, 0.5]], "relaxed_in": "r²SCAN", "starting_structure": "a calculated one from the Alexandria database"}, "ground_state": {"method": "r²SCAN", "program": "dft", "energy_above_hull_meV_per_atom": 62, "magnetic_order": "none"}, "notes_on_the_results": {"notes": ["The plasma frequency is 3.68 eV in the ab plane and 5.46 along c, with a root mean square of 4.35. On their own k-mesh, these sums have 0.51 states per eV and atom at the Fermi level.", "The resistivity times λ is 19.6 × 10⁻¹⁶ Ω m² in the ab plane and 10.3 along c, with a harmonic mean of 15.1."]}, "run_times": {"this_property": ["r²SCAN single point with band energies, 7 runs (4 atoms, 504 k-points): from 8 s (bands at 100 k-points) to 14 s (bands at 320 k-points) on 4 vCPUs (Intel Xeon), summing to 69 s.", "r²SCAN single point with band energies, 3 runs (4 atoms, 504 k-points): from 6 s (bands at 1,995 k-points) to 9 s (bands at 1,470 k-points) on 16 vCPUs, summing to 21 s.", "BoltzTraP2, band interpolation and Boltzmann transport, 4 runs (4 atoms, 4 bands): from 6 s (100 irreducible k-points) to 17 s (1,470 irreducible k-points) on 4 vCPUs (Intel Xeon), summing to 39 s.", "BoltzTraP2, band interpolation and Boltzmann transport (4 atoms, 4 bands, 3,990 irreducible k-points): 75 s on 32 vCPUs (Intel Xeon).", "Together these used 53 vCPU-minutes."]}}